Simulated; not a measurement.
{"formula": "Hf2Cu2Ga", "space_group": "P4/mbm", "property": "relaxed structure and formation energy", "method": {"name": "r²SCAN", "program": "dft", "known_error": "On alloys and other crystals with few anions or none in our tests, it missed measured formation enthalpies by 0.05 eV per atom and volumes by 1.5% on average. Its competing phases and elements may have used any of our builds. Put on one zero, their energies agreed within 0.13 meV per atom in nine of ten, but about one magnetic run in fifty ended in another state."}, "notes": ["A learned potential took the relaxation's first steps, and DFT finished it. No distortion of lower symmetry was looked for, except any that an order of spins or orbitals brings, so the crystal may be unstable against one.", "The values with spin–orbit coupling rest on a further run, with no atom moved. All the others leave it out.", "The hull is built from a list of measured and predicted phases of these elements, in the same method. Most of those were relaxed by a learned potential and then loosely by DFT, which in a few left the potential's cell as it was.", "In our tests the cohesive energies of 22 transition metals missed by 0.4 eV per atom on average, and a compound carries its elements' errors in proportion.", "The states at the Fermi level are averaged over about 0.1 eV.", "The formation energy is relative to hcp Hf, fcc Cu and α-Ga.", "Our list of phases has no other structure of this formula, so none was compared."], "structure": {"cell": {"a": 6.509, "c": 3.867}, "sites": [["Hf", "4g", 0.17, 0.67, 0], ["Cu", "4h", 0.3693, 0.8693, 0.5], ["Ga", "2b", 0, 0, 0.5]], "relaxed_in": "r²SCAN", "before_relaxation": {"source": "a calculated one from the Alexandria database", "space_group": "P4/mbm", "cell": {"a": 6.571, "c": 3.882}, "sites": [["Hf", "4g", 0.1687, 0.6687, 0], ["Cu", "4h", 0.3689, 0.8689, 0.5], ["Ga", "2b", 0, 0, 0.5]]}}, "values": {"formation_energy_eV_per_atom": -0.311, "energy_above_hull_meV_per_atom": 46, "cohesive_energy_eV_per_atom": 4.98, "band_gap_eV": 0.0, "states_at_fermi_level_per_eV_per_atom": 0.49, "unenhanced_sommerfeld_coefficient_mJ_per_K2_per_mol_of_atoms": 1.16, "density_g_per_cm3": 11.22, "volume_Å3_per_atom": 16.39, "magnetic_order": "none", "formation_energy_with_spin_orbit_eV_per_atom": -0.312, "band_gap_with_spin_orbit_eV": 0.0, "states_at_fermi_level_with_spin_orbit_per_eV_per_atom": 0.5, "dimensions_of_bonding": 3, "is_polar": false, "nearest_neighbours_Å": {"Cu–Cu": 2.41, "Cu–Ga": 2.55, "Hf–Cu": 2.67}, "neighbours": {"Hf": "6 Cu (2 at 2.67 and 4 at 2.76 Å), 4 Ga at 3.09 Å and 5 Hf (1 at 3.13 and 4 at 3.42 Å)", "Cu": "1 Cu at 2.41 Å, 2 Ga at 2.55 Å and 6 Hf (2 at 2.67 and 4 at 2.76 Å)", "Ga": "4 Cu at 2.55 Å and 8 Hf at 3.09 Å [cuboctahedron]"}, "shortest_distances_of_other_pairs_Å": {"Ga–Ga": 3.87}, "lowest_mixture_of_other_formulas": [{"formula": "HfCuGa", "space_group": "P6_3mc", "share_of_atoms": 0.468, "formation_energy_eV_per_atom": -0.467, "structure_is_from": "Alexandria"}, {"formula": "Hf7Cu10", "space_group": "Cmce", "share_of_atoms": 0.415, "formation_energy_eV_per_atom": -0.19, "structure_is_from": "the Materials Project"}, {"formula": "Hf5Ga3", "space_group": "P6_3/mcm", "share_of_atoms": 0.117, "formation_energy_eV_per_atom": -0.513, "structure_is_from": "the Materials Project"}], "energy_above_that_mixture_meV_per_atom": 46}, "notes_on_the_results": {"notes": ["No lower state came from starting with parallel or opposed spins."]}, "run_times": {"relaxation_and_ground_state": ["The learned potential PET-MAD, first guess at the structure, which DFT may not use (10 atoms): 14 s on 4 vCPUs (AMD EPYC).", "r²SCAN single point, 10 runs: from 16 s (10 atoms, 192 k-points, spin-polarised, light settings) to 67 s (20 atoms, 96 k-points, spin-polarised, light settings) on 4 vCPUs (Intel Xeon), summing to 5.4 min.", "r²SCAN single point (20 atoms, 96 k-points, spin-polarised, light settings): 38 s on 16 vCPUs (Intel Xeon).", "r²SCAN relaxation (10 atoms, 216 k-points, 5 steps): 28 s on 4 vCPUs (Intel Xeon).", "r²SCAN single point with band energies (10 atoms, 252 k-points, bands at 148 k-points): 24 s on 16 vCPUs (Intel Xeon).", "r²SCAN single point with density of states (10 atoms, 128 k-points, 1,024-point k-mesh for the density of states): 16 s on 4 vCPUs (Intel Xeon).", "r²SCAN+SOC single point with density of states (10 atoms, 128 k-points, 1,024-point k-mesh for the density of states): 43 s on 16 vCPUs (Intel Xeon).", "Together these used 54 vCPU-minutes."]}}